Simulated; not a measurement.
{"property": "core-level binding energies and their shifts (XPS)", "surface": "bare bixbyite In₂O₃(111)", "species": "Hacac (acetylacetone (enol)), after a reaction on the surface. It is split into C5H7O2 (bonded to the surface's In) and H (bonded to the surface's O). Within the adsorbate 1 O–H bond opened.", "structure_from": "r²SCAN+rVV10 in our DFT code relaxed it, after a search with a learned potential. That search was for the whole adsorbate and met this product on the way, so other products may lie lower, and the barrier to it wasn't calculated. In that functional it lies at -2.73 eV from the clean slab and the free adsorbate.", "series": ["Core levels of the products of the adsorption of Hacac on bare oxides, changing the oxide", "Core levels of the products of the adsorption of Hacac on bixbyite In₂O₃(111), changing how the surface is ended"], "slab": "The slab was cut from the bulk crystal, with 3 trilayers, of which the lowest is held. Its back is bare and relaxed. Here its cell has 74 O, 48 In, 5 C and 8 H in all, on 1.78 nm², which makes 0.56 of the added species per nm².", "definition": "A binding energy is the energy that takes one electron out of that atom's core shell, with the other electrons relaxed and the nuclei held, as in the main line of an X-ray photoelectron spectrum (XPS). It counts from the clean face's vacuum level, with the substrate's own lines held where they are on the clean face, as spectra are aligned in practice. A measured spectrum counts from the sample's Fermi level, and so lies several eV lower, so it's the distances between the lines here, the substrate's included, that compare with one. A shift is this line less the other, so that a positive one is a higher binding energy. Its initial-state part is the change in the depth of the shell's Kohn–Sham level without a hole, and its final-state part is the rest, which is negative where the hole is better screened. Satellites, multiplets and vibrations are left out.", "method": "Plane-wave PAW DFT in VASP 6.6.1, in r²SCAN, HSE06 and PBEsol, all on that one structure, with a cutoff of 450 eV, real-space projectors, Gaussian smearing of 0.05 eV, the Γ point, and the Coulomb kernel cut off across the vacuum. The PAW files are O, In_d, C and H. Each energy is the difference of two self-consistent total energies, with and without the hole (ΔSCF). The hole is spherical and has no spin, and the rest of the core is frozen. The runs have no spin. The electron leaves the slab. Our own classical correction turns the thin slab, with a hole in every cell, into a thick solid with one hole. It treats the hole as a charge in a layered dielectric (after Komsa and Pasquarello, Phys. Rev. Lett. 110, 095505, 2013), whose permittivity is the slab's own answer to a field in r²SCAN. With a hole the bands' fillings are held, with few or no empty bands, so VASP's warnings of too few bands and of their order are expected. The energy is minimised until a step gains under 3 meV, or for at most 16 steps (twice, if those still gain over 30), in PBEsol from the ground state's orbitals, and then in each other functional from the last one's. That aims at the state which grows out of the ground state, though where the hole pulls an empty level down, electrons can drift into it. Charges are Bader's, from critic2, and count the hole's own. They're only a rough guide to a shift, since a hole makes its atom's basin swell, and the border between two atoms of one element moves easily. So a species' gain of Bader electrons overstates what the hole draws from the slab, most of all where its atom is bonded to the surface. A bond here is a distance within about 0.4 Å of the sum of two covalent radii.", "scale": "The calculation gives only differences, so each functional is made to match one measured line of each element, which no shift depends on: O 1s at 539.9 eV in H2O gas (as given by Ozaki et al., 2016); C 1s at 290.84 eV in CH4 gas (as given by Wang and Chong, 2025); In 3d5/2 at 443.9 eV from the Fermi level in indium (as given by the X-Ray Data Booklet), with HSE06 made to match r²SCAN on InMe3 gas instead. ", "known_errors": "Our lab check was on OH, water and small molecules on oxides, half of them on TiO₂. r²SCAN missed 14 measured shifts between two lines of one element in one sample by 0.30 eV on average, or 11% of their mean size (HSE06 by 0.31 eV and PBEsol by 0.29 eV), and by 1.1 at most, and had the right sign in 14 of the 14 of 0.2 eV or more. It missed 4 distances between lines of unlike elements by 0.34 eV on average, or 0.16% (HSE06 by 0.26 eV and PBEsol by 0.53 eV), and by 0.5 at most. That met our own marks. The scale of In is set in a metallic crystal, and carries over to other materials less well. On such scales r²SCAN's binding energies of gases were off from measurements by -0.1 to +0.1 eV for Sn, -1.2 to -0.3 eV for Ti, -1.1 to -0.3 eV for Cr, +0.3 to +0.4 eV for Fe and +0.2 to +0.9 eV for Co (at most 0.3%), and no other element was tested. A distance between such a line and another element's has that error too, and shifts between like compounds should be surer. On the molecules by which we chose the PAW files, r²SCAN's shifts differed on average from those of all-electron PySCF, whose whole core relaxes, by 0.03 eV for O (2%; 8 molecules; 0.05 eV in the final-state part alone), 0.05 eV for C (1%; 10 molecules; 0.03 eV in the final-state part alone) and 0.04 eV for In (2%; 3 molecules; 0.08 eV in the final-state part alone). In tests on a few insulators and semiconductors, a line moved by 0.03 eV on average and 0.16 at most with the holes twice as far apart, at the same coverage (21 holes, in PBEsol); by 0.03 eV on average and 0.10 at most with a thicker slab (9 holes, in PBEsol); by 0.01 eV on average and 0.08 at most with a finer k-mesh (15 holes, in PBEsol); by 0.03 eV on average and 0.13 at most with a cutoff of 600 eV and exact projectors (9 holes, in r²SCAN). Between our thin slabs of one compound, the distance of the substrate's own lines from each other varies by up to about 0.4 eV (0.7 in SrTiO₃). No shift of a surface species from a free molecule was checked against measurements, and such a one also has the error of the face's vacuum level. The lines are for this coverage, and include the field of the species in the other cells. In three PBEsol tests outside metals, a quarter of the coverage moved a line by 0.14 to 0.37 eV, or 14 to 27% of the species' change to the vacuum level. A line also depends on its structure: bonds 0.02 Å shorter moved one molecule's Hf 4f by 0.22 eV.", "substrate": {"about": "Its own lines are of a hole on one atom near the clean slab's middle, which is only 4 Å under its outermost atoms, moved by their initial-state shifts to the mean of that element's atoms there.", "binding_energy_eV": {"In 3d5/2": {"r²SCAN": 449.37, "HSE06": 449.38, "PBEsol": 449.3}, "O 1s": {"r²SCAN": 534.94, "HSE06": 534.9, "PBEsol": 535.11}}, "standard_deviation_of_those_atoms'_levels_in_r²SCAN_eV": {"In": 0.1, "O": 0.14}, "electronic_permittivity_in_the_slab's_middle_in_r²SCAN": 4.5, "change_of_the_vacuum_level_from_the_clean_face's_in_r²SCAN_eV": -0.59}, "lines": [{"line": "O 1s", "atom": "O1", "which_is": "O in C5H7O2, bonded to C, and to In of the surface", "atoms_like_it_with_itself": 2, "bond_lengths_ang": {"C": [1.27], "surface In": [2.2]}, "height_over_the_clean_face's_outermost_heavy_atom_ang": 0.9, "binding_energy_eV": {"r²SCAN": 536.75, "HSE06": 536.68, "PBEsol": 536.76}, "shifts": [{"from": "the substrate's own line", "eV": {"r²SCAN": 1.81, "HSE06": 1.78, "PBEsol": 1.65}, "initial-state_part_in_r²SCAN_eV": 0.74, "final-state_part_in_r²SCAN_eV": 1.07}, {"from": "free Hacac's O bonded to C", "eV": {"r²SCAN": -0.46, "HSE06": -0.5, "PBEsol": -0.57}, "initial-state_part_in_r²SCAN_eV": 0.96, "final-state_part_in_r²SCAN_eV": -1.42}], "in_r²SCAN": {"bader_charge_without_and_with_the_hole_e": [-1.24, -0.74], "species'_gain_of_bader_electrons_with_the_hole": 0.21, "correction_for_the_hole's_images_already_included_eV": 1.88}}, {"line": "C 1s", "atom": "C2", "which_is": "C in C5H7O2, bonded to O and 2 C", "atoms_like_it_with_itself": 2, "bond_lengths_ang": {"O": [1.27], "C": [1.41, 1.5]}, "height_over_the_clean_face's_outermost_heavy_atom_ang": 1.4, "doubt": "Its energy was slow to settle, probably as electrons drifted into a level that the hole pulls down. So every functional's value may include some or all of that transfer, and a measured line may be split, or lie higher. ", "binding_energy_eV": {"r²SCAN": 292.25, "HSE06": 292.48, "PBEsol": 292.13}, "shifts": [{"from": "free Hacac's C bonded to O and 2 C (the mean of 2 such atoms, at 292.87 eV in r²SCAN)", "eV": {"r²SCAN": -0.62, "HSE06": -0.57, "PBEsol": -0.72}, "initial-state_part_in_r²SCAN_eV": 0.91, "final-state_part_in_r²SCAN_eV": -1.53}], "in_r²SCAN": {"bader_charge_without_and_with_the_hole_e": [0.78, -0.36], "species'_gain_of_bader_electrons_with_the_hole": 0.27, "range_of_the_like_atoms'_initial-state_shifts_from_this_one_eV": [0.0, 0.1], "correction_for_the_hole's_images_already_included_eV": 1.9}}, {"line": "C 1s", "atom": "C3", "which_is": "C in C5H7O2, bonded to H and 2 C", "atoms_like_it_with_itself": 1, "bond_lengths_ang": {"H": [1.08], "C": [1.41, 1.42]}, "height_over_the_clean_face's_outermost_heavy_atom_ang": 1.5, "binding_energy_eV": {"r²SCAN": 289.55, "HSE06": 289.57, "PBEsol": 289.59}, "shifts": [{"from": "free Hacac's C bonded to H and 2 C", "eV": {"r²SCAN": -0.59, "HSE06": -0.59, "PBEsol": -0.65}, "initial-state_part_in_r²SCAN_eV": 0.85, "final-state_part_in_r²SCAN_eV": -1.44}], "in_r²SCAN": {"bader_charge_without_and_with_the_hole_e": [-0.11, -1.25], "species'_gain_of_bader_electrons_with_the_hole": 0.21, "correction_for_the_hole's_images_already_included_eV": 1.94}}, {"line": "C 1s", "atom": "C4", "which_is": "C in C5H7O2, bonded to 3 H and C", "atoms_like_it_with_itself": 2, "bond_lengths_ang": {"H": [1.09, 1.09, 1.09], "C": [1.5]}, "height_over_the_clean_face's_outermost_heavy_atom_ang": 2.1, "binding_energy_eV": {"r²SCAN": 290.27, "HSE06": 290.32, "PBEsol": 290.18}, "shifts": [{"from": "free Hacac's C bonded to 3 H and C (the mean of 2 such atoms, at 291.05 eV in r²SCAN, which lie from 290.88 to 291.21)", "eV": {"r²SCAN": -0.78, "HSE06": -0.77, "PBEsol": -0.86}, "initial-state_part_in_r²SCAN_eV": 0.51, "final-state_part_in_r²SCAN_eV": -1.29}], "in_r²SCAN": {"bader_charge_without_and_with_the_hole_e": [-0.11, -1.15], "species'_gain_of_bader_electrons_with_the_hole": 0.15, "range_of_the_like_atoms'_initial-state_shifts_from_this_one_eV": [0.0, 0.24], "correction_for_the_hole's_images_already_included_eV": 2.01}}, {"line": "In 3d5/2", "atom": "In5", "which_is": "surface In bonded to 5 O, and to O of the species", "atoms_like_it_with_itself": 2, "bond_lengths_ang": {"O": [2.13, 2.14, 2.16, 2.16, 2.31], "species O": [2.2]}, "height_over_the_clean_face's_outermost_heavy_atom_ang": -0.9, "binding_energy_eV": {"r²SCAN": 449.51, "HSE06": 449.53, "PBEsol": 449.44}, "shifts": [{"from": "the substrate's own line", "eV": {"r²SCAN": 0.14, "HSE06": 0.14, "PBEsol": 0.14}, "initial-state_part_in_r²SCAN_eV": -0.01, "final-state_part_in_r²SCAN_eV": 0.15}], "in_r²SCAN": {"bader_charge_without_and_with_the_hole_e": [1.95, 2.4], "range_of_the_like_atoms'_initial-state_shifts_from_this_one_eV": [0.0, 0.12], "correction_for_the_hole's_images_already_included_eV": 1.7}}, {"line": "O 1s", "atom": "O6", "which_is": "surface O bonded to H and 3 In", "atoms_like_it_with_itself": 1, "bond_lengths_ang": {"H": [0.96], "In": [2.23, 2.31, 2.31]}, "height_over_the_clean_face's_outermost_heavy_atom_ang": 0.1, "binding_energy_eV": {"r²SCAN": 536.99, "HSE06": 536.93, "PBEsol": 537.0}, "shifts": [{"from": "the substrate's own line", "eV": {"r²SCAN": 2.05, "HSE06": 2.02, "PBEsol": 1.9}, "initial-state_part_in_r²SCAN_eV": 0.84, "final-state_part_in_r²SCAN_eV": 1.21}], "in_r²SCAN": {"bader_charge_without_and_with_the_hole_e": [-1.31, -0.84], "correction_for_the_hole's_images_already_included_eV": 1.76}}], "agreement_of_the_functionals": {"shifts_whose_sign_they_agree_on": 7, "shifts_whose_sign_they_disagree_on": 0, "their_mean_span": "0.11 eV, or 11% of the shifts' mean size"}, "clean_face's_top_atoms'_binding_energies_in_r²SCAN_eV": ["O bonded to 3 In, 0.0 Å deep: 534.11", "In bonded to 6 O, 0.8 Å deep: 448.85", "In bonded to 6 O, 1.1 Å deep: 449.18", "In bonded to 5 O, 0.9 Å deep: 449.55", "O bonded to 4 In, 1.8 Å deep: 534.76", "O bonded to 3 In, 0.4 Å deep: 534.51", "O bonded to 3 In, 0.5 Å deep: 534.94"], "structure": {"about": "In Å, with z along the outward normal. The atoms with lines are numbered, and the rest of the species and the slab's nearest atoms follow.", "cell_ang": [[14.324, 0.0, 0.0], [-7.162, 12.405, 0.0], [0.0, 0.0, 22.0]], "atoms": ["O1 0.00 0.00 0.00", "C2 0.93 0.65 0.56", "C3 0.95 2.05 0.64", "C4 2.06 -0.11 1.21", "In5 0.27 -1.30 -1.76", "O6 -1.63 -2.19 -0.78", "C -0.07 4.30 1.02", "C -0.19 2.90 0.49", "O -1.30 2.57 0.00", "H -0.72 4.98 0.45", "H 0.96 4.66 1.01", "H -0.43 4.32 2.05", "H 1.80 2.50 1.15", "H 2.16 -1.10 0.77", "H 3.00 0.45 1.16", "H 1.81 -0.24 2.27", "H -1.67 -2.09 0.17", "O -1.28 -0.17 -2.68", "O 1.70 0.11 -2.51", "O 0.00 -3.14 -2.86", "O 2.11 -2.29 -1.23", "In -1.84 1.92 -2.04", "In -1.58 -4.20 -1.76", "In -3.20 -1.10 -2.07", "O 3.96 1.17 -1.31", "O 2.24 4.16 -1.38", "O -3.15 -3.12 -2.94", "O 0.03 2.86 -2.44", "In 2.09 2.13 -1.91", "In 3.61 -0.90 -1.75", "O -1.21 6.15 -2.23", "In 0.52 4.99 -2.25", "O -3.56 0.84 -1.39", "O -3.49 3.46 -2.25", "In 1.75 -4.27 -1.95", "O -3.34 -5.06 -0.90", "O -5.01 -1.88 -1.23", "O 0.11 -5.17 -0.87"]}, "run_times": ["the ground state of a slab in VASP, in PBEsol and then r²SCAN and then HSE06, with its answer to a field (135 atoms): 4,958 s on 16 vCPUs (AMD EPYC).", "a core hole of a slab in VASP, in PBEsol and then r²SCAN and then HSE06, 6 runs (135 atoms): 2,446 to 3,868 s each on 16 vCPUs (AMD EPYC, Intel Xeon)."]}